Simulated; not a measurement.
{"formula": "Cu2Ag7", "space_group": "I4/mmm", "property": "orbital make-up of the electronic states", "method": {"name": "r²SCAN, with Löwdin's projections of the states", "program": "our DFT code", "known_error": "In our tests on 61 crystals, our DFT code and VASP agreed within 0.05 eV on a centre and 1 point on a share nine times in ten, but another choice of orbitals often changes a share by 10 to 60% of itself, and typically moves a centre by 0.1 eV, or by 0.3 for an early metal's d and 0.7 for a metal's p."}, "notes": ["Our DFT code projects the states on free atoms' orbitals, made orthogonal by Löwdin's method, and our own script averages over energy, so counts and shares are approximate.", "A shell's centre is the mean energy of the middle 80% of its filled states, over all its element's atoms, and its marks are the means around their 10% and 90% points. Its count includes its share of the bonds, so a formally empty shell has one too.", "Energies are from the Fermi level, and states are counted down to −12 eV. A shell may have gaps between its marks, so its centre is a mean and needn't be a level. Weight in a distant band can pull a mark far out, and the centre too.", "Densities of states are of both spins, and are converged to about 5%, except beside narrow peaks and in dips. Those at the Fermi level are averaged over about 0.1 eV, so beside a steep edge they take in its tail.", "The remaining notes are on the crystal's structure and ground state.", "Another structure of this formula, one from OQMD in space group I4/mmm too but with its atoms arranged differently, lies 22 meV per atom below the crystal."], "caution": "Some of these results are doubtful; see the notes after them.", "structure": {"cell": {"a": 2.895, "c": 34.324}, "sites": [["Cu", "4e", 0, 0, 0.4497], ["Ag", "2a", 0, 0, 0], ["Ag", "4e", 0, 0, 0.1005], ["Ag", "4e", 0, 0, 0.2201], ["Ag", "4e", 0, 0, 0.3396]], "relaxed_in": "r²SCAN", "starting_structure": "a calculated one from the Open Quantum Materials Database"}, "values": {"filled_shells": {"Cu 3d": {"electrons_per_atom": 9.8, "centre_eV": -2.53, "lower_mark_eV": -4.1, "upper_mark_eV": -2.0}, "Ag 4d": {"electrons_per_atom": 9.9, "centre_eV": -4.88, "lower_mark_eV": -6.2, "upper_mark_eV": -3.3}}, "states_at_the_fermi_level_per_eV_per_atom": 0.26, "mean_states_per_eV_per_atom_in_ranges_from_the_fermi_level": {"−1.5 to 0 eV": 0.26, "−0.3 to 0 eV": 0.26, "0 to 0.3 eV": 0.27, "0 to 1.5 eV": 0.26}, "shares_at_the_fermi_level_percent": {"Ag 4d": 12, "Cu 3d": 7, "the rest": 82}, "states_at_the_fermi_level_per_eV_per_atom_of_its_element": {"Cu 3d": 0.078, "Ag 4d": 0.041}}, "ground_state": {"method": "r²SCAN", "program": "our DFT code", "energy_above_hull_meV_per_atom": 58, "magnetic_order": "none"}, "notes_on_the_results": {"notes": ["Within 1.5 eV of the Fermi level the density of states, per eV and atom and averaged over about 0.1 eV, is highest (0.27) at −0.05 eV. Within 1.5 eV of the Fermi level it is lowest (0.24) at +1.45 eV.", "The rest of the states lies in shells that aren't named, such as most elements' outer s, or in no orbital, as between the atoms. At the Fermi level it is so large that the named shells are a poor description. Most metals' empty p shells aren't projected on, so their neighbours' counts and shares take in part of that weight."]}, "run_times": {"this_property": ["Our DFT code, r²SCAN single point with density of states (9 atoms, 12×12×12 k-mesh, 23×23×23 k-mesh for the density of states): 1.9 min on 16 vCPUs (Intel Xeon)."]}}